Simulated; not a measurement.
{"formula": "Cs2CeNdS4", "space_group": "P-3m1", "property": "orbital make-up of the electronic states", "method": {"name": "r²SCAN+rVV10, with Löwdin's projections of the states", "program": "our DFT code", "known_error": "In our tests on 61 crystals, our DFT code and VASP agreed within 0.05 eV on a centre and 1 point on a share nine times in ten, but another choice of orbitals often changes a share by 10 to 60% of itself, and typically moves a centre by 0.1 eV, or by 0.3 for an early metal's d and 0.7 for a metal's p."}, "notes": ["Our DFT code projects the states on free atoms' orbitals, made orthogonal by Löwdin's method, and our own script averages over energy, so counts and shares are approximate.", "A shell's centre is the mean energy of the middle 80% of its filled states, over all its element's atoms, and its marks are the means around their 10% and 90% points. Its count includes its share of the bonds, so a formally empty shell has one too.", "Energies are from the valence-band top, and states are counted down to −12 eV, or −17 for Cs 5p, Ce 5d, Nd 5d and S 3p. A shell may have gaps between its marks, so its centre is a mean and needn't be a level. Weight in a distant band can pull a mark far out, and the centre too.", "The shares of the highest filled and the lowest empty state are means over any states that are degenerate with them. Those within 0.3 eV can differ, since a flatter band nearby can outweigh that state.", "The rest of the states lies in shells that aren't named, such as most elements' outer s, or in no orbital, as between the atoms. Most metals' empty p shells aren't projected on, so their neighbours' counts and shares take in part of that weight.", "The empty d shell of Cs isn't projected on, so the other atoms' shares take in part of that weight.", "The d shells of Ce and Nd are wide enough to take in part of the neighbours' states, so their weight in the filled states can be too high.", "These states are calculated without spin–orbit coupling, which would split Ce 4f and Cs 5p.", "The remaining notes are on the crystal's structure and ground state.", "Nd is calculated as trivalent, with its 4f electrons held in the core, so their moment and levels are left out. Its PAW file is pslibrary's, regenerated with an added f projector that was set by agreement with VASP.", "r²SCAN leaves the 4f electron of trivalent Ce at the Fermi level, which can make an insulator a metal. A partly filled 4f shell has several states in r²SCAN, and a calculation can end in one that is up to 0.1 eV per atom above the lowest.", "Beside the open 4f shell of trivalent Ce, Eu or Yb, the gap in r²SCAN+rVV10 usually opens at the 4f levels, and was 4 to 8 times too narrow in our tests on five oxides.", "r²SCAN+rVV10 can choose the wrong magnetic order, or give one to a crystal that really has none."], "caution": "The crystal's structure or ground state is in some doubt; see the notes after the results.", "structure": {"cell": {"a": 4.229, "c": 16.061}, "sites": [["Cs", "2d", "1/3", "2/3", 0.2505], ["Ce", "1a", 0, 0, 0], ["Nd", "1b", 0, 0, 0.5], ["S", "2d", "1/3", "2/3", 0.5941], ["S", "2d", "1/3", "2/3", 0.9054]], "relaxed_in": "r²SCAN+rVV10", "starting_structure": "a calculated one from the Open Quantum Materials Database"}, "values": {"filled_shells": {"Cs 5p": {"electrons_per_atom": 6.0, "centre_eV": -9.67, "lower_mark_eV": -10.1, "upper_mark_eV": -9.4}, "Ce 5d": {"electrons_per_atom": 1.7, "centre_eV": null, "lower_mark_eV": null, "upper_mark_eV": -2.8}, "Ce 4f": {"electrons_per_atom": 1.2, "centre_eV": -0.32, "lower_mark_eV": -2.5, "upper_mark_eV": 0.0}, "Nd 5d": {"electrons_per_atom": 1.7, "centre_eV": null, "lower_mark_eV": null, "upper_mark_eV": -2.9}, "S 3p": {"electrons_per_atom": 4.9, "centre_eV": -3.07, "lower_mark_eV": -3.9, "upper_mark_eV": -2.3}}, "shares_within_0.3_eV_of_the_valence_band_top_percent": {"Ce 4f": 99, "Ce 5d": 1}, "shares_within_0.3_eV_of_the_conduction_band_bottom_percent": {"Nd 5d": 47, "Ce 5d": 15, "Ce 4f": 8, "S 3p": 6, "the rest": 24}, "shares_of_the_highest_filled_state_percent": {"Ce 4f": 100}, "shares_of_the_lowest_empty_state_percent": {"Nd 5d": 44, "Ce 5d": 23, "S 3p": 5, "the rest": 28}, "other_spins_edge_below_the_valence_band_top_eV": 2.01, "other_spins_edge_above_the_conduction_band_bottom_eV": 0.04, "top_and_bottom_have_opposite_spins": false}, "ground_state": {"method": "r²SCAN+rVV10", "program": "our DFT code", "energy_above_hull_meV_per_atom": 1, "magnetic_order_without_the_4f_moments_of_Nd": "ferromagnetic", "kind_of_order_is_decided_in_this_method": false}, "notes_on_the_results": {"notes": ["Part of Ce 5d lies far down, among the s bands, which pull its lower mark down to −12.7 eV, and can pull its centre too, which comes out at −4.36 eV, so neither is given as a value.", "Part of Nd 5d lies far down, among the s bands, which pull its lower mark down to −12.5 eV, and can pull its centre too, which comes out at −4.35 eV, so neither is given as a value.", "The highest energy at which Cs 5p holds most of the states is −9.29 eV, and the next band begins 4.80 eV above that.", "The remaining notes are on the crystal's structure and ground state.", "The magnetic order is undecided, since the lowest states are too close to rank with confidence."]}, "run_times": {"this_property": ["Our DFT code, r²SCAN+rVV10 single point with density of states (8 atoms, 192 k-points, 900-point k-mesh for the density of states, spin-polarised): 14 s on 16 vCPUs (AMD EPYC)."]}}